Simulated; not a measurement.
{"formula": "AlTeS2", "space_group": "R-3m", "property": "orbital make-up of the electronic states", "method": {"name": "r²SCAN, with Löwdin's projections of the states", "program": "our DFT code", "known_error": "In our tests on 61 crystals, our DFT code and VASP agreed within 0.05 eV on a centre and 1 point on a share nine times in ten, but another choice of orbitals often changes a share by 10 to 60% of itself, and typically moves a centre by 0.1 eV, or by 0.3 for an early metal's d and 0.7 for a metal's p."}, "notes": ["Our DFT code projects the states on free atoms' orbitals, made orthogonal by Löwdin's method, and our own script averages over energy, so counts and shares are approximate.", "A shell's centre is the mean energy of the middle 80% of its filled states, over all its element's atoms, and its marks are the means around their 10% and 90% points. Its count includes its share of the bonds, so a formally empty shell has one too.", "Energies are from the Fermi level, and states are counted down to −17 eV. A shell may have gaps between its marks, so its centre is a mean and needn't be a level. Weight in a distant band can pull a mark far out, and the centre too.", "Densities of states are of both spins, and are converged to about 5%, except beside narrow peaks and in dips. Those at the Fermi level are averaged over about 0.1 eV, so beside a steep edge they take in its tail.", "The rest of the states lies in shells that aren't named, such as most elements' outer s, or in no orbital, as between the atoms.", "These states are calculated without spin–orbit coupling, which would split Te 5p."], "structure": {"cell": {"a": 3.555, "c": 23.667}, "sites": [["Al", "3a", 0, 0, 0], ["Te", "3b", 0, 0, 0.5], ["S", "6c", 0, 0, 0.3875]], "relaxed_in": "r²SCAN", "starting_structure": "a calculated one from the Open Quantum Materials Database"}, "values": {"filled_shells": {"Al 3p": {"electrons_per_atom": 1.7, "centre_eV": null, "lower_mark_eV": null, "upper_mark_eV": -3.5}, "Te 5s": {"electrons_per_atom": 2.0, "centre_eV": -11.33, "lower_mark_eV": -13.8, "upper_mark_eV": -5.9}, "Te 5p": {"electrons_per_atom": 3.8, "centre_eV": -3.22, "lower_mark_eV": -7.2, "upper_mark_eV": -0.5}, "S 3p": {"electrons_per_atom": 4.6, "centre_eV": -4.4, "lower_mark_eV": -7.3, "upper_mark_eV": -2.4}}, "states_at_the_fermi_level_per_eV_per_atom": 0.27, "mean_states_per_eV_per_atom_in_ranges_from_the_fermi_level": {"−1.5 to 0 eV": 0.19, "−0.3 to 0 eV": 0.25, "0 to 0.3 eV": 0.26, "0 to 1.5 eV": 0.26}, "shares_at_the_fermi_level_percent": {"Te 5p": 89, "S 3p": 5, "Al 3p": 2, "Te 5s": 1, "the rest": 3}, "states_at_the_fermi_level_per_eV_per_atom_of_its_element": {"Al 3p": 0.017, "Te 5s": 0.006, "Te 5p": 0.98, "S 3p": 0.027}}, "ground_state": {"method": "r²SCAN", "program": "our DFT code", "energy_above_hull_meV_per_atom": 89, "magnetic_order": "none"}, "notes_on_the_results": {"notes": ["Part of Al 3p lies far down, among the s bands, which pull its lower mark down to −15.1 eV, and can pull its centre too, which comes out at −8.50 eV, so neither is given as a value.", "Within 1.5 eV of the Fermi level the density of states, per eV and atom and averaged over about 0.1 eV, is highest (0.59) at the upper end of that range. Within 1.5 eV of the Fermi level it is lowest (0.16) at −1.15 eV."]}, "run_times": {"this_property": ["Our DFT code, r²SCAN single point with density of states (4 atoms, 12×12×12 k-mesh, 21×21×21 k-mesh for the density of states): 13 s on 16 vCPUs (AMD EPYC)."]}}